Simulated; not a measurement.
{"formula": "RuPdZnAl", "space_group": "F-43m", "property": "Mössbauer parameters", "of": {"nucleus": "99Ru"}, "method": {"name": "r²SCAN", "program": "dft", "known_error": "In our tests its isomer shifts missed 11 measured ones by 0.06 mm/s on average, of a range of 1.9."}, "notes": ["The parameters are for atoms at rest. Velocities are for the γ ray of 89.4 keV.", "The isomer shift is against Ru metal, from the density at the nucleus by a straight line that is fitted to the measured shifts of 11 sites. Four of those are complex ions, which we calculated in salts of our own choice."], "values": {"sites": {"Ru": {"isomer_shift_mm_per_s": -0.61, "quadrupole_coupling_mm_per_s": 0}}}, "structure": {"cell": {"a": 6.002}, "sites": [["Ru", "4a", 0, 0, 0], ["Pd", "4b", 0.5, 0.5, 0.5], ["Zn", "4c", 0.25, 0.25, 0.25], ["Al", "4d", 0.75, 0.75, 0.75]], "relaxed_in": "r²SCAN", "starting_structure": "a calculated one from the Alexandria database"}, "ground_state": {"method": "r²SCAN", "program": "dft", "energy_above_hull_meV_per_atom": 75, "magnetic_order": "none"}, "notes_on_the_results": {"notes": ["By Löwdin's projections, Ru's d orbitals hold 7.84 electrons. These counts move charge from anions to cations, so they compare only between sites with like neighbours, and to about 0.03 electron."]}, "run_times": {"this_property": ["r²SCAN single point with electric field gradients, 2 runs (4 atoms): 14 s (19×19×19 k-mesh) and 24 s (26×26×26 k-mesh) on 4 vCPUs.", "r²SCAN single point (4 atoms, 16×16×16 k-mesh): 20 s on 4 vCPUs (Intel Xeon).", "Together these used 3.9 vCPU-minutes."]}}